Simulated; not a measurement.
{"formula": "Ca4Mg[B4O6(OH)6](CO3)2", "space_group": "C2/m", "property": "Seebeck coefficient against doping and temperature", "of": {"carriers": "electrons"}, "method": {"name": "Boltzmann equation at a constant relaxation time, on r²SCAN's bands with spin–orbit coupling and without rVV10", "program": "The DFT code and BoltzTraP2 26.3.1", "known_error": "In our only tests with gaps over 1 eV in r²SCAN, on three oxides and TiCoSb, whose gaps reach 2.2 eV, it fell short of all 14 measured coefficients, typically by a third. Our checks add no k-points between the lines that a note describes, so a value can occasionally be off by several times what they show, above all where many bands cross near an edge, as in a supercell."}, "notes": ["Each mass is that of one parabolic band with as many electrons and the same conductivity or Seebeck coefficient.", "While one sign of carrier conducts, the coefficient depends on how the relaxation time changes with energy, and not on its length. The second set of values has scattering in proportion to the density of states, which in doped crystals missed measurements by more, nearly always falling short, and sometimes had the wrong sign.", "The highest power factor is sought among the dopings of 10¹⁷ to 10²¹ per cm³ that give the coefficient the carriers' own sign, and leave the Fermi level within 0.5 eV of the gap.", "Doping only moves the Fermi level in the static crystal's bands, which is crude at 10²¹ per cm³. Phonon drag and polarons are left out, and whether the crystal can be so doped or so heated isn't calculated.", "The remaining notes are on the crystal's structure and ground state.", "The gap in r²SCAN+rVV10 is typically 20 to 30% too narrow, by our tests."], "caution": "Some of these results are doubtful; see the notes after them.", "structure": {"cell": {"a": 17.286, "b": 8.53, "c": 4.447, "beta": 101.37}, "sites": [["Ca", "8j", 0.1569, 0.2332, 0.1442], ["Mg", "2a", 0, 0, 0], ["H", "4i", 0.2181, 0, 0.6795], ["H", "8j", 0.0073, 0.3968, 0.2105], ["B", "4h", 0, 0.2288, 0.5], ["B", "4i", 0.099, 0, 0.6141], ["C", "4i", 0.3101, 0, 0.2546], ["O", "4i", 0.1025, 0, 0.303], ["O", "4i", 0.1803, 0, 0.8139], ["O", "4i", 0.3532, 0, 0.0503], ["O", "8j", 0.0455, 0.3271, 0.3255], ["O", "8j", 0.0569, 0.138, 0.7189], ["O", "8j", 0.2128, 0.3679, 0.6491]], "relaxed_in": "r²SCAN+rVV10", "starting_structure": "a measured one from the Crystallography Open Database"}, "values": {"net_doping_per_cm3": [1e+18, 1e+19, 1e+20, 1e+21], "seebeck_coefficient_microvolt_per_K": {"300 K": [-574, -377, -190, -35], "600 K": [-650, -452, -255, -65], "900 K": [-682, -484, -286, -85]}, "seebeck_coefficient_with_scattering_by_density_of_states_microvolt_per_K": {"300 K": [-508, -312, -134, -5], "600 K": [-602, -404, -210, -34], "900 K": [-646, -447, -250, -56]}, "seebeck_coefficient_by_axis_microvolt_per_K": {"best conducting": {"300 K": [-576, -378, -190, -52], "600 K": [-665, -467, -270, -85], "900 K": [-698, -499, -301, -101]}, "second": {"300 K": [-582, -386, -199, -12], "600 K": [-638, -439, -241, -34], "900 K": [-664, -465, -266, -55]}, "third": {"300 K": [-492, -293, -92, -83], "600 K": [-578, -380, -187, -120], "900 K": [-660, -462, -271, -143]}}, "conductivity_over_relaxation_time_1e18_per_ohm_m_s": {"300 K": [0.015, 0.14, 1.3, 8.0], "600 K": [0.01, 0.1, 0.96, 6.3], "900 K": [0.0074, 0.073, 0.71, 5.0]}, "conductivity_over_relaxation_time_by_axis_1e18_per_ohm_m_s": {"best conducting": {"300 K": [0.021, 0.21, 1.9, 13], "600 K": [0.015, 0.15, 1.5, 11], "900 K": [0.012, 0.12, 1.2, 9.1]}, "second": {"300 K": [0.02, 0.2, 1.9, 10], "600 K": [0.014, 0.14, 1.3, 7.5], "900 K": [0.0095, 0.095, 0.9, 5.5]}, "third": {"300 K": [0.0024, 0.023, 0.16, 0.14], "600 K": [0.00085, 0.0083, 0.068, 0.24], "900 K": [0.00049, 0.0048, 0.044, 0.27]}}, "fermi_level_above_the_conduction_band_bottom_eV": {"300 K": [-0.11, -0.05, 0.02, 0.15], "600 K": [-0.28, -0.16, -0.04, 0.13], "900 K": [-0.48, -0.3, -0.12, 0.1]}, "conductivity_mass_in_electron_masses": {"300 K": [1.9, 2.0, 2.1, 3.5], "600 K": [2.8, 2.8, 2.9, 4.4], "900 K": [3.8, 3.8, 4.0, 5.7]}, "seebeck_mass_in_electron_masses": {"300 K": [1.9, 1.9, 1.9, 1.2], "600 K": [1.7, 1.7, 1.6, 1.1], "900 K": [1.4, 1.4, 1.4, 0.99]}, "highest_power_factor_over_relaxation_time_1e10_W_per_m_K2_s": {"300 K": 4.9, "600 K": 7.2, "900 K": 7.1}, "doping_at_that_power_factor_per_cm3": {"300 K": 1e+20, "600 K": 2e+20, "900 K": 3e+20}, "seebeck_coefficient_at_that_power_factor_microvolt_per_K": {"300 K": -164, "600 K": -184, "900 K": -196}, "gap_of_these_bands_eV": 5.48}, "ground_state": {"method": "r²SCAN+rVV10", "program": "dft", "energy_above_hull_meV_per_atom": 32, "magnetic_order": "none"}, "notes_on_the_results": {"notes": ["The bands have a gap of 5.48 eV, against a gap of 5.48 eV without spin–orbit coupling.", "Within 0.3 eV of their bottom, the conduction bands have minima at Γ (one valley).", "The sums count the calculated bands' states within 1.2 eV of the band edges, with BoltzTraP2's limit on the Fermi function's argument (fd._FD_XMAX) set to 60. For the second set, our script finds the mean squared velocity at each energy in bins of 0.005 meV, on up to eight randomly shifted k-meshes.", "BoltzTraP2 interpolated the bands from 232 k-points that symmetry leaves distinct, and misses further points near the edges by about 1 meV. The crystal's lattice planes lie up to 8.5 Å apart, so each k-point near a band edge was put on a line of 12 across the zone, at right angles to those planes. As a check, the sums were repeated with lines of half as many, and with a Fourier series that is smoother from one line to the next, each time with other random shifts. That changes the given tables of Seebeck coefficients and conductivities by 1% or less, with a coefficient's size taken as at least 86 μV/K and at most 500.", "The values without an axis are for grains of all orientations side by side. In so low a symmetry the axes are the conductivity's principal ones, which are found anew at each doping and temperature. It can conduct under 5% as well along the third as it does at best, so the coefficient there is of little use."]}, "run_times": {"this_property": ["r²SCAN single point (35 atoms, 32 k-points): 20 s on 4 vCPUs (AMD EPYC).", "r²SCAN single point (35 atoms, 135 k-points): 13 s on 16 vCPUs (AMD EPYC).", "r²SCAN single point with band energies, 3 runs (35 atoms, 32 k-points): from 8 s (bands at 10 k-points) to 14 s (bands at 79 k-points) on 16 vCPUs (AMD EPYC), summing to 33 s.", "r²SCAN+SOC single point with band energies, 2 runs (35 atoms, 32 k-points): 30 s (bands at 42 k-points) and 46 s (bands at 62 k-points) on 16 vCPUs (AMD EPYC).", "r²SCAN+SOC single point with band energies (35 atoms, 32 k-points, bands at 174 k-points): 3.1 min on 16 vCPUs (Intel Xeon).", "BoltzTraP2, band interpolation and Boltzmann transport, 3 runs (35 atoms, 15 bands): from 18 s to 22 s (both of those: 232 irreducible k-points) on 4 vCPUs (AMD EPYC), summing to 61 s.", "BoltzTraP2, band interpolation and search for valleys (35 atoms, 15 bands, 64 irreducible k-points): 2 s on 4 vCPUs (AMD EPYC).", "Together these used 88 vCPU-minutes."]}}